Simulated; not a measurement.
{"formula": "Pb4HgBr8", "space_group": "C2/m", "property": "refractive index and optical absorption", "method": {"name": "r²SCAN with spin–orbit coupling, by independent particles, with the shift that would give HSE06's gap without the coupling, and without excitons, local fields or phonons", "program": "dft", "known_error": "In our tests it missed 15 measured gaps of compounds of Tl, Pb or Bi by 0.4 eV on average, mostly too low, and eight refractive indices were 4% too high."}, "notes": ["Each transition is smeared by 0.1 eV, which limits how well an onset is placed.", "In our tests on five halides of Tl or Pb, HSE06's gap with the coupling was 0.4 to 1.0 eV narrower than the measured one.", "The remaining notes are on the crystal's structure and ground state.", "Without spin–orbit coupling, the gap in r²SCAN+rVV10 of a halide of Tl or Pb is typically about 10% too narrow.", "With spin–orbit coupling a gap in r²SCAN+rVV10 is usually too narrow, so it needn't be nearer the real one than the gap without."], "caution": "Some of these results are doubtful; see the notes after them.", "values": {"refractive_index_at_long_wavelengths": 2.26, "electronic_permittivity": 5.11, "refractive_index_at_589_nm": 2.51, "refractive_index_at_589_nm_by_polarisation": {"at 66° from a": 2.44, "along b": 2.53, "at 16° from c": 2.56}, "birefringence_at_long_wavelengths": 0.064, "birefringence_at_589_nm": 0.12, "abbe_number": null, "onset_of_direct_absorption_at_1_per_μm_eV": 2.16, "onset_above_band_gap_eV": 0.22, "onset_of_direct_absorption_at_10_per_μm_eV": 3.4, "direct_absorption_at_589_nm_per_μm": 0.47, "efficiency_of_an_ideal_solar_cell_0.5_μm_thick_by_direct_absorption_percent": 17.0}, "structure": {"cell": {"a": 23.296, "b": 4.452, "c": 14.242, "beta": 139.94}, "sites": [["Pb", "4i", 0.1454, 0, 0.4584], ["Pb", "4i", 0.3746, 0, 0.2058], ["Hg", "2a", 0, 0, 0], ["Br", "4i", 0.0482, 0, 0.8185], ["Br", "4i", 0.2503, 0, 0.8848], ["Br", "4i", 0.3521, 0, 0.6803], ["Br", "4i", 0.4065, 0, 0.4679]], "relaxed_in": "r²SCAN+rVV10", "starting_structure": "a calculated one from the Alexandria database"}, "ground_state": {"method": "r²SCAN+rVV10", "program": "dft", "energy_above_hull_meV_per_atom": 73, "magnetic_order": "none"}, "notes_on_the_results": {"notes": ["Every transition is moved up by 0.31 eV, which without the coupling would make the least direct gap 2.53 eV, as in HSE06. The coupling narrows r²SCAN's least direct gap by 0.47 eV, to 1.75 eV, which the shift makes 2.07 eV. It narrows r²SCAN's band gap by 0.46 eV, and the same change turns the 2.39 eV in HSE06 into 1.94 eV.", "The polarisations' onsets lie close together: their spread, from where one reaches 1 per μm to where all do, is 0.07 eV.", "Up to 9 eV, the mean ε₂, smoothed by 0.1 eV, has peaks of 1.1 at 2.7 eV, 7.4 at 4.5 eV and 6.9 at 6.4 eV.", "Light of 589 nm lies above the direct gap, so the index there is the real part of a complex one, which we haven't tested and which can change fast with the wavelength. The mean index rises by 0.1803 from 656 to 486 nm, for an Abbe number of 8.4, which doesn't count, since the crystal absorbs at or near those wavelengths.", "Sunlight (AM1.5G) offers 16.1 mA/cm² above the band gap of 1.94 eV, of which a film 500 nm thick on a mirror, with no reflection at its front, absorbs 11.4 by direct transitions. With only the radiative loss of a perfect absorber with that gap, a film's efficiency would be 17.0%.", "Without the coupling, by the same functional and shift, absorption would reach 1 per μm at 2.88 eV, which is 0.49 eV above its band gap of 2.39 eV; the spread between polarisations would be 0.45 eV; the index at 589 nm would be 2.32; a film's efficiency would be 6.3%.", "The remaining notes are on the crystal's structure and ground state.", "The crystal's relaxation moved far from the starting structure."]}, "run_times": {"this_property": ["r²SCAN single point, 2 runs (13 atoms): 13 s (20 k-points) and 21 s (80 k-points) on 4 vCPUs (Intel Xeon).", "r²SCAN single point with band energies, 2 runs (13 atoms, 20 k-points): 5 s (bands at 33 k-points) and 11 s (bands at 62 k-points) on 16 vCPUs.", "r²SCAN single point with band energies (13 atoms, 20 k-points, bands at 15 k-points): 18 s on 4 vCPUs (Intel Xeon).", "HSE06 single point with band energies (13 atoms, 24 k-points, bands at 1 k-point): 18 s on 32 vCPUs (Intel Xeon).", "r²SCAN+SOC single point with band energies (13 atoms, 20 k-points, with a search for the band edges over many further k-points): 15 s on 16 vCPUs (Intel Xeon).", "r²SCAN+SOC single point with independent-particle optics (13 atoms, 81 k-points, 648-point k-mesh for the optics, 294 bands): 12 min on 16 vCPUs (Intel Xeon).", "r²SCAN single point with independent-particle optics (13 atoms, 81 k-points, 648-point k-mesh for the optics, 147 bands): 86 s on 16 vCPUs (Intel Xeon).", "r²SCAN single point with independent-particle optics (13 atoms, 40 k-points, 20-point k-mesh for the optics, 147 bands, k·p interpolation between the k-points): 2.2 min on 4 vCPUs (Intel Xeon).", "Together these used 4.1 vCPU-hours."]}}